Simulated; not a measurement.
{"formula": "Ca2AlSi", "space_group": "P2_1/m", "property": "optical response and colour of a metal", "method": {"name": "r²SCAN", "program": "dft", "known_error": "In our tests on 21 metals, its reflectance near 633 nm missed the measured one by 4 percentage points in the median, but by 19 to 28 in copper, TiN and AuAl₂, and in an earlier test by 38 in VN."}, "notes": ["The spectrum is that of independent particles, without local fields or spin–orbit coupling. The free electrons' damping isn't calculated, but taken as 0.1 eV. The transitions between bands are smeared by 0.1 eV, and their lifetimes, which would smooth peaks and dips, are left out.", "A reflectance is a flat surface's at normal incidence, and the colour is that of its mirror reflection in daylight. They and ε are means over polarisations. The film is free-standing and has that mean ε, and the sunlight is AM1.5G. The sphere is far smaller than the wavelength, and a value for a range is a mean over photon energy. The dip is the lowest clear local minimum from 390 to 750 nm, and its place is only rough.", "The lowest plasmon is taken as the first energy at which ε₁ rises through zero with an ε₂ under 2, or under 5 if that zero is sharp. The strongest peak of energy loss can lie far higher. Over 8 eV ε₁ often grazes zero, so the plasmon can be many eV wide, and another zero could have counted. Its energy hasn't been tested against measurement."], "values": {"unscreened_plasma_energy_of_free_electrons_eV": 2.54, "least_unscreened_plasma_energy_over_polarisations_eV": 1.82, "polarisation_of_plasmon_and_onset": "in the direction in which the crystal conducts best", "lowest_plasmon_eV": 12.63, "interband_onset_eV": null, "reflectance_percent": {"450 nm": 42, "550 nm": 44, "633 nm": 45, "650 nm": 44}, "permittivity_at_633_nm": {"ε1": 5.0, "ε2": 16}, "dip_in_reflectance": {"wavelength_nm": 510, "reflectance_percent": 40}, "interband_ε2": {"0.5 eV": 4.5, "0.75 eV": 5.3, "1 eV": 9.8, "1.25 eV": 11, "1.5 eV": 16, "2 eV": 16, "3 eV": 11, "5 eV": 6.0}, "colour_CIELAB": {"L*": 72, "a*": 3, "b*": 3, "C*": 4}, "sunlight_absorbed_by_an_opaque_piece_percent": 57, "daylight_through_a_10_nm_film_percent": 33, "width_of_hyperbolic_range_eV": 0.04, "absorption_of_a_small_sphere_in_water_um2_per_um3": {"400 to 700 nm": 16, "700 to 1350 nm": 5.5}, "mean_interband_ε2_from_800_to_2500_nm": 9.3}, "structure": {"cell": {"a": 6.028, "b": 4.122, "c": 8.786, "beta": 106.98}, "sites": [["Ca", "2e", 0.2007, 0.25, 0.423], ["Ca", "2e", 0.7202, 0.25, 0.9345], ["Al", "2e", 0.6465, 0.25, 0.2816], ["Si", "2e", 0.1552, 0.25, 0.7842]], "relaxed_in": "r²SCAN", "starting_structure": "a calculated one from the Alexandria database"}, "ground_state": {"method": "r²SCAN", "program": "dft", "energy_above_hull_meV_per_atom": 35, "magnetic_order": "none"}, "notes_on_the_results": {"notes": ["The free electrons' plasma energy is 2.54 eV (3.1 at 33° from c, 2.6 along b and 1.8 at 16° from a). The plasmon is given for light polarised in the direction in which the crystal conducts best. That polarisation's ε₁ first rises through zero at 0.79 eV, but with an ε₂ of 9.0 that is too damped to count as a plasmon. The lowest zero that is sharp, or has little loss, is the plasmon at 12.63 eV.", "Up to 8 eV, the mean ε₂ of the transitions between bands has a local peak of 17 at 1.6 eV. For light polarised in the direction in which the crystal conducts best, the ε₂ of the transitions between bands is already over 1 at 0.3 eV, the lowest energy that is looked at, so no onset is given. A clear window, in which it stays under 1 just above the plasmon, is looked for only where the plasmon lies under 5 eV.", "At 633 nm, by axis, ε is −1.6 + 25i along b, 5.9 + 9.4i at 29° from c and 11 + 14i at 12° from a. Depending on the polarisation, the reflectance runs from 35 to 59%, a contrast of 24 points.", "The absorption of a small sphere of it in water has no strong, clear peak between 0.5 and 5 eV, but rises to 77 μm² per μm³ by 5 eV. The sphere's plasmon needs ε₁ near −3.5 and a small ε₂.", "From 2.92 eV to 4.41 eV, ε₁ is negative for one polarisation and positive for another, and that is the widest of several such stretches. But to count as hyperbolic it has to be larger in size than ε₂ in both, and no such range is 0.05 eV wide. Within that stretch it comes nearest at 3.52 eV, where ε is −4.8 + 11i along b and 2.8 + 7.4i at 36° from c.", "The remaining notes are on the crystal's structure and ground state.", "Another structure of this formula, one built by analogy with a form of Ca₂GaSi, in space group Amm2, lies 14 meV per atom below the crystal."]}, "run_times": {"this_property": ["r²SCAN single point with independent-particle optics (8 atoms, 288 k-points, 144-point k-mesh for the optics, 106 bands, k·p interpolation between the k-points): 92 s on 4 vCPUs (Intel Xeon)."]}}